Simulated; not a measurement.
{"formula": "HoP5", "space_group": "P2_1/m", "property": "infrared spectrum", "method": {"name": "r²SCAN, from the harmonic vibrations at Γ and the Born charges", "program": "our DFT code", "known_error": "In our tests of r²SCAN on 200 measured infrared and Raman lines of 41 crystals, half of the frequencies were within 1.6% and nine in ten within 7%, soft ones worst, but no intensity was compared with a measurement; none of those tests used our PAW files with 4f in the core."}, "notes": ["By symmetry, the optical modes are 10Ag + 8Bg, seen in Raman spectra alone; and 7Au + 8Bu, seen in infrared spectra alone.", "Only a few kinds of bond are examined in naming a mode's motion, so it may also stretch others.", "The lines are at their harmonic, transverse frequencies. Stability away from Γ wasn't calculated. Intensities are areas, averaged over directions and for a mole of the formula as it's written. A relative one has the largest as 100, and is null where symmetry forbids the line. Brackets give the direction of the field that is absorbed. Only the main shares of the kinetic energy are given.", "The remaining notes are on the crystal's structure and ground state.", "Ho is calculated as trivalent, with its 4f electrons held in the core, so their moment and levels are left out. Its PAW file is pslibrary's, regenerated with an added f projector that was set by agreement with VASP."], "caution": "Some of these results are doubtful; see the notes after them.", "values": {"infrared_active_lines": 15, "strongest_line_cm-1": 479, "its_intensity_km_per_mol": 182, "total_intensity_km_per_mol": 651, "highest_polar_longitudinal_frequency_cm-1": 485, "lines": [{"frequency_cm-1": 79, "symmetry": "Ag", "relative_intensity": null, "raman_active": true, "kinetic_energy": "Ho 97%"}, {"frequency_cm-1": 91, "symmetry": "Ag", "relative_intensity": null, "raman_active": true, "kinetic_energy": "Ho 84%, P 16%"}, {"frequency_cm-1": 115, "symmetry": "Au (∥ b)", "relative_intensity": 2, "raman_active": false, "kinetic_energy": "P 100%"}, {"frequency_cm-1": 119, "symmetry": "Bg", "relative_intensity": null, "raman_active": true, "kinetic_energy": "Ho 98%"}, {"frequency_cm-1": 128, "symmetry": "Bu (⊥ b)", "relative_intensity": 52, "raman_active": false, "kinetic_energy": "P 54%, Ho 46%"}, {"frequency_cm-1": 130, "symmetry": "Au (∥ b)", "relative_intensity": 0, "raman_active": false, "kinetic_energy": "P 86%"}, {"frequency_cm-1": 147, "symmetry": "Au (∥ b)", "relative_intensity": 4, "raman_active": false, "kinetic_energy": "P 80%, Ho 20%"}, {"frequency_cm-1": 148, "symmetry": "Bu (⊥ b)", "relative_intensity": 17, "raman_active": false, "kinetic_energy": "P 76%, Ho 24%"}, {"frequency_cm-1": 150, "symmetry": "Ag", "relative_intensity": null, "raman_active": true, "kinetic_energy": "P 97%"}, {"frequency_cm-1": 181, "symmetry": "Bu (⊥ b)", "relative_intensity": 16, "raman_active": false, "kinetic_energy": "P 78%, Ho 22%"}, {"frequency_cm-1": 206, "symmetry": "Bu (⊥ b)", "relative_intensity": 4, "raman_active": false, "kinetic_energy": "P 99%"}, {"frequency_cm-1": 208, "symmetry": "Bg", "relative_intensity": null, "raman_active": true, "kinetic_energy": "P 99%"}, {"frequency_cm-1": 220, "symmetry": "Au (∥ b)", "relative_intensity": 0, "raman_active": false, "kinetic_energy": "P 99%"}, {"frequency_cm-1": 223, "symmetry": "Ag", "relative_intensity": null, "raman_active": true, "kinetic_energy": "P 88%"}, {"frequency_cm-1": 225, "symmetry": "Au (∥ b)", "relative_intensity": 87, "raman_active": false, "kinetic_energy": "P 87%"}, {"frequency_cm-1": 258, "symmetry": "Bg", "relative_intensity": null, "raman_active": true, "kinetic_energy": "P 99%"}, {"frequency_cm-1": 260, "symmetry": "Bu (⊥ b)", "relative_intensity": 2, "raman_active": false, "kinetic_energy": "P 100%"}, {"frequency_cm-1": 274, "symmetry": "Ag", "relative_intensity": null, "raman_active": true, "kinetic_energy": "P 98%"}, {"frequency_cm-1": 276, "symmetry": "Bu (⊥ b)", "relative_intensity": 23, "raman_active": false, "kinetic_energy": "P 97%"}, {"frequency_cm-1": 294, "symmetry": "Bg", "relative_intensity": null, "raman_active": true, "kinetic_energy": "P 100%"}, {"frequency_cm-1": 303, "symmetry": "Ag", "relative_intensity": null, "raman_active": true, "kinetic_energy": "P 99%"}, {"frequency_cm-1": 405, "symmetry": "Bg", "relative_intensity": null, "raman_active": true, "kinetic_energy": "P 100%", "motion": "stretches P–P"}, {"frequency_cm-1": 424, "symmetry": "Au (∥ b)", "relative_intensity": 41, "raman_active": false, "kinetic_energy": "P 100%", "motion": "stretches P–P"}, {"frequency_cm-1": 436, "symmetry": "Bu (⊥ b)", "relative_intensity": 2, "raman_active": false, "kinetic_energy": "P 100%", "motion": "stretches P–P"}, {"frequency_cm-1": 441, "symmetry": "Bg", "relative_intensity": null, "raman_active": true, "kinetic_energy": "P 100%", "motion": "stretches P–P"}, {"frequency_cm-1": 442, "symmetry": "Ag", "relative_intensity": null, "raman_active": true, "kinetic_energy": "P 100%", "motion": "stretches P–P"}, {"frequency_cm-1": 447, "symmetry": "Ag", "relative_intensity": null, "raman_active": true, "kinetic_energy": "P 100%", "motion": "stretches P–P"}, {"frequency_cm-1": 467, "symmetry": "Bg", "relative_intensity": null, "raman_active": true, "kinetic_energy": "P 100%", "motion": "stretches P–P"}, {"frequency_cm-1": 474, "symmetry": "Au (∥ b)", "relative_intensity": 5, "raman_active": false, "kinetic_energy": "P 100%", "motion": "stretches P–P"}, {"frequency_cm-1": 477, "symmetry": "Ag", "relative_intensity": null, "raman_active": true, "kinetic_energy": "P 100%", "motion": "stretches P–P"}, {"frequency_cm-1": 479, "symmetry": "Bu (⊥ b)", "relative_intensity": 100, "raman_active": false, "kinetic_energy": "P 100%", "motion": "stretches P–P"}, {"frequency_cm-1": 484, "symmetry": "Bg", "relative_intensity": null, "raman_active": true, "kinetic_energy": "P 100%", "motion": "stretches P–P"}, {"frequency_cm-1": 508, "symmetry": "Ag", "relative_intensity": null, "raman_active": true, "kinetic_energy": "P 100%", "motion": "stretches P–P"}]}, "structure": {"cell": {"a": 4.945, "b": 9.382, "c": 5.342, "beta": 102.37}, "sites": [["Ho", "2e", 0.0028, 0.25, 0.3474], ["P", "2e", 0.278, 0.25, 0.893], ["P", "4f", 0.2866, 0.5289, 0.4037], ["P", "4f", 0.3842, 0.5924, 0.0445]], "relaxed_in": "r²SCAN", "starting_structure": "a calculated one from the Materials Project"}, "ground_state": {"method": "r²SCAN", "program": "our DFT code", "energy_above_hull_meV_per_atom": 0, "magnetic_order_without_4f_moments": "none"}, "notes_on_the_results": {"notes": ["The second strongest line, at 225 cm⁻¹, is 87% as strong as the strongest, so a small error could make them change places.", "The Born charges, as means over directions and each element's atoms, are 2.65 for Ho and −0.53 for P. A line's dipole needn't follow from the mean Born charges, since their principal values run from 2.09 to 3.23 for Ho and from −1.49 to 1.02 for P.", "The remaining notes are on the crystal's structure and ground state.", "In r²SCAN, a gap as narrow as this crystal's is often half the real one, or less."]}, "run_times": {"this_property": ["Our DFT code, r²SCAN DFPT Γ-point phonons, permittivity and Born charges with their ground state (12 atoms, 108 k-points, 192-point k-mesh for the field's response in a reduced basis, 1,320-point k-mesh for the sum of the electric susceptibility): 5.3 min on 16 vCPUs (AMD EPYC)."]}}